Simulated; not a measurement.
{"formula": "Zr4Fe5Al", "space_group": "P4/mmm", "property": "orbital make-up of the electronic states", "method": {"name": "r²SCAN, with Löwdin's projections of the states", "program": "our DFT code", "known_error": "In our tests on 61 crystals, our DFT code and VASP agreed within 0.05 eV on a centre and 1 point on a share nine times in ten, but another choice of orbitals often changes a share by 10 to 60% of itself, and typically moves a centre by 0.1 eV, or by 0.3 for an early metal's d and 0.7 for a metal's p."}, "notes": ["Our DFT code projects the states on free atoms' orbitals, made orthogonal by Löwdin's method, and our own script averages over energy, so counts and shares are approximate.", "A shell's centre is the mean energy of the middle 80% of its filled states, over all its element's atoms, and its marks are the means around their 10% and 90% points. Its count includes its share of the bonds, so a formally empty shell has one too.", "Energies are from the Fermi level, and states are counted down to −12 eV, or −17 for Zr 4d and Al 3p. A shell may have gaps between its marks, so its centre is a mean and needn't be a level. Weight in a distant band can pull a mark far out, and the centre too.", "Densities of states are of both spins, and are converged to about 5%, except beside narrow peaks and in dips. Those at the Fermi level are averaged over about 0.1 eV, so beside a steep edge they take in its tail.", "The rest of the states lies in shells that aren't named, such as most elements' outer s, or in no orbital, as between the atoms. Most metals' empty p shells aren't projected on, so their neighbours' counts and shares take in part of that weight.", "The remaining notes are on the crystal's structure and ground state.", "r²SCAN puts the magnetic metals Cr, Fe and Co too low in energy beside many of their compounds, so one that has been made can seem unstable, most of all where that element is among its competing phases.", "r²SCAN can give a metal moments that are too large, or that the real one lacks, and can choose the wrong order."], "values": {"filled_shells": {"Zr 4d": {"electrons_per_atom": 3.2, "centre_eV": -2.16, "lower_mark_eV": -3.8, "upper_mark_eV": -0.7}, "Fe 3d": {"electrons_per_atom": 6.9, "centre_eV": -1.87, "lower_mark_eV": -3.4, "upper_mark_eV": -0.6}, "Al 3p": {"electrons_per_atom": 2.4, "centre_eV": -3.63, "lower_mark_eV": -6.7, "upper_mark_eV": -1.0}}, "states_at_the_fermi_level_per_eV_per_atom": 0.35, "mean_states_per_eV_per_atom_in_ranges_from_the_fermi_level": {"−1.5 to 0 eV": 1.35, "−0.3 to 0 eV": 0.43, "0 to 0.3 eV": 0.49, "0 to 1.5 eV": 0.73}, "shares_at_the_fermi_level_percent": {"Fe 3d": 41, "Zr 4d": 35, "Al 3p": 5, "the rest": 19}, "states_at_the_fermi_level_per_eV_per_atom_of_its_element": {"Zr 4d": 0.3, "Fe 3d": 0.29, "Al 3p": 0.19}}, "structure": {"cell": {"a": 3.207, "c": 15.214}, "sites": [["Zr", "2g", 0, 0, 0.1033], ["Zr", "2g", 0, 0, 0.3096], ["Fe", "1c", 0.5, 0.5, 0], ["Fe", "2h", 0.5, 0.5, 0.2081], ["Fe", "2h", 0.5, 0.5, 0.422], ["Al", "1b", 0, 0, 0.5]], "relaxed_in": "r²SCAN", "starting_structure": "a guess, made by putting other elements into a known structure and scaling its cell"}, "ground_state": {"method": "r²SCAN", "program": "our DFT code", "energy_above_hull_meV_per_atom": 203, "magnetic_order": "ferrimagnetic"}, "notes_on_the_results": {"notes": ["Within 1.5 eV of the Fermi level the density of states, per eV and atom and averaged over about 0.1 eV, is highest (2.15) at −1.20 eV. It stays above half of that from −2.93 to −0.48 eV, which reaches beyond those 1.5 eV. Within 1.5 eV of the Fermi level it is lowest (0.35) at the Fermi level."]}, "run_times": {"this_property": ["Our DFT code, r²SCAN single point with density of states (10 atoms, 363 k-points, 2,000-point k-mesh for the density of states, spin-polarised): 44 s on 16 vCPUs (Intel Xeon)."]}}